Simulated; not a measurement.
{"formula": "CsMoF5", "space_group": "C2/c", "property": "refractive index and optical absorption", "method": {"name": "r²SCAN+U by independent particles, moved to HSE06's gap, without excitons, local fields, phonons or spin–orbit coupling", "program": "dft", "known_error": "We have no test on magnets, and in our tests on 54 other crystals with direct gaps over 1.2 eV, it missed the refractive index measured below the gap by 3% on average."}, "notes": ["In a magnet one shift for all transitions is crude, and those within an ion's own shell, which colour many such crystals, are missing.", "The onsets share the error of HSE06's gap. In our one test on a magnet of a 4d or 5d metal HSE06's gap was about 2 eV wider than the measured one, and in 44 magnetic insulators of 3d metals it missed by 0.7 eV on average.", "Coordinates of k are in the reciprocal axes of the conventional cell.", "The remaining notes are on the crystal's structure and ground state.", "The gap in r²SCAN+U may be too narrow, but a U on Mo or W can also open a gap in a crystal that is really a metal.", "r²SCAN+U can choose the wrong magnetic order, or give one to a crystal that really has none."], "caution": "Some of these results are doubtful; see the notes after them.", "values": {"refractive_index_at_long_wavelengths": 1.55, "electronic_permittivity": 2.41, "refractive_index_at_589_nm": 1.57, "refractive_index_at_589_nm_by_polarisation": {"along c": 1.53, "along b": 1.59, "along a": 1.59}, "birefringence_at_long_wavelengths": 0.063, "birefringence_at_589_nm": 0.067, "abbe_number": 41, "onset_of_direct_absorption_at_1_per_μm_eV": 4.61, "onset_above_band_gap_eV": 1.82, "onset_of_direct_absorption_at_10_per_μm_eV": 4.65, "direct_absorption_at_589_nm_per_μm": 0, "efficiency_of_an_ideal_solar_cell_0.5_μm_thick_by_direct_absorption_percent": 0.2}, "structure": {"cell": {"a": 8.243, "b": 8.178, "c": 8.016, "beta": 92.55}, "sites": [["Cs", "4e", 0, 0.4619, 0.25], ["Mo", "4a", 0, 0, 0], ["F", "4e", 0, 0.0639, 0.25], ["F", "8f", -0.0545, 0.2232, 0.9457], ["F", "8f", 0.2276, -0.0524, 0.4965]], "relaxed_in": "r²SCAN+U (U = 2.7 eV on Mo)", "starting_structure": "a calculated one from the Alexandria database"}, "ground_state": {"method": "r²SCAN+U", "program": "dft", "energy_above_hull_meV_per_atom": 0, "magnetic_order": "antiferromagnetic"}, "notes_on_the_results": {"notes": ["Every transition is moved up by 0.34 eV, which makes the least direct gap 2.79 eV, as in HSE06. That is also its band gap.", "The transition across r²SCAN+U's least direct gap, at the zone-boundary point k = (0, 0, 0.5), is forbidden or nearly so: its Kane energy 2|p|²/m is under 0.01 eV. The first transition at that point whose mean Kane energy is 1 eV or more lies 2.99 eV higher.", "Direct absorption that is under 1 per μm, but can still matter in a thick piece, begins at the least direct gap of 2.79 eV.", "Some polarisation reaches 1 per μm at 4.59 eV, but from 4.77 to 4.94 eV none does, and only at 5.45 eV do they all. The first polarisation lies along c and the last along b, 90° apart. In between, the strongest absorption falls back to 0.00 per μm, at 4.85 eV.", "Up to 10 eV, the mean ε₂, smoothed by 0.1 eV, has 5 peaks, of which the lowest in energy and the most prominent are 0.38 at 4.7 eV, 1.5 at 5.9 eV, 1.6 at 7.7 eV and 2.4 at 9.6 eV.", "Sunlight (AM1.5G) offers 3.2 mA/cm² above the band gap of 2.79 eV, of which a film 500 nm thick on a mirror, with no reflection at its front, absorbs 0.1. With only the radiative loss of a perfect absorber with that gap, a film's efficiency would be 0.2%.", "A weaker band lies below the main absorption, and the onset at 1 per μm may be either's.", "The remaining notes are on the crystal's structure and ground state.", "The crystal's relaxation moved far from the starting structure."]}, "run_times": {"this_property": ["HSE06 single point with band energies, 2 runs (14 atoms, 30 k-points, spin-polarised): 23 s (bands at 9 k-points) and 27 s (bands at 7 k-points) on 16 vCPUs (AMD EPYC).", "PBEsol+U single point, 2 runs (14 atoms, 12 k-points, spin-polarised): 9 s each on 4 vCPUs (Intel Xeon).", "PBEsol+U search for the lowest filling of the orbitals (14 atoms, 12 k-points, spin-polarised, light settings): 30 s on 4 vCPUs (Intel Xeon).", "r²SCAN+U single point with independent-particle optics (14 atoms, 150 k-points, 75-point k-mesh for the optics, 121 bands, k·p interpolation between the k-points, spin-polarised): 73 s on 16 vCPUs (Intel Xeon).", "r²SCAN+U single point with independent-particle optics (14 atoms, 150 k-points, 1 k-point for the optics, 33 empty bands, spin-polarised): 58 s on 16 vCPUs (Intel Xeon).", "Together these used 51 vCPU-minutes."]}}